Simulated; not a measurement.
{"formula": "SrLa2ThN4", "space_group": "Fmm2", "property": "orbital make-up of the electronic states", "method": {"name": "r²SCAN, with Löwdin's projections of the states", "program": "our DFT code", "known_error": "In our tests on 61 crystals, our DFT code and VASP agreed within 0.05 eV on a centre and 1 point on a share nine times in ten, but another choice of orbitals often changes a share by 10 to 60% of itself, and typically moves a centre by 0.1 eV, or by 0.3 for an early metal's d and 0.7 for a metal's p."}, "notes": ["Our DFT code projects the states on free atoms' orbitals, made orthogonal by Löwdin's method, and our own script averages over energy, so counts and shares are approximate.", "A shell's centre is the mean energy of the middle 80% of its filled states, over all its element's atoms, and its marks are the means around their 10% and 90% points. Its count includes its share of the bonds, so a formally empty shell has one too.", "What a shell has below the lowest energy that is counted, as in the 2s bands of N, O and F, is left out, so its count can be short.", "Energies are from the valence-band top, and states are counted down to −12 eV. A shell may have gaps between its marks, so its centre is a mean and needn't be a level. Weight in a distant band can pull a mark far out, and the centre too.", "The shares of the highest filled and the lowest empty state are means over any states that are degenerate with them. Those within 0.3 eV can differ, since a flatter band nearby can outweigh that state.", "In reality the 5f states of Th are much changed by spin–orbit coupling and by correlation, which are left out, so their figures are only a rough guide.", "The rest of the states lies in shells that aren't named, such as most elements' outer s, or in no orbital, as between the atoms. Most metals' empty p shells aren't projected on, so their neighbours' counts and shares take in part of that weight.", "The empty d shell of Sr is projected on for the shares, and not for the counts.", "The d shells of Sr, La and Th are wide enough to take in part of the neighbours' states, so their weight in the filled states can be too high.", "The f shell of La is empty in the free atom, so its count is mixed in from other states, and its weight in the filled states depends much on the projection.", "The f shell of Th is empty in the free atom, so its count is mixed in from other states, and its weight in the filled states depends much on the projection.", "These states are calculated without spin–orbit coupling, which would split Th 5f and Th 6d.", "The remaining notes are on the crystal's structure and ground state.", "With spin–orbit coupling a gap in r²SCAN is usually too narrow, so it needn't be nearer the real one than the gap without."], "structure": {"cell": {"a": 7.476, "b": 10.611, "c": 7.463}, "sites": [["Sr", "4a", 0, 0, 0], ["La", "8b", 0.25, 0.25, 0.2467], ["Th", "4a", 0, 0, 0.4914], ["N", "8c", 0, 0.2265, 0.5168], ["N", "8d", 0.2364, 0, 0.2706]], "relaxed_in": "r²SCAN", "starting_structure": "a calculated one, made by putting other elements into a structure from the Materials Project or the Crystallography Open Database and relaxing it with the learned potential PET-OMat"}, "values": {"filled_shells": {"La 5d": {"electrons_per_atom": 1.5, "centre_eV": -1.8, "lower_mark_eV": -6.6, "upper_mark_eV": -0.7}, "La 4f": {"electrons_per_atom": 0.2, "centre_eV": -1.31, "lower_mark_eV": -4.7, "upper_mark_eV": -0.5}, "Th 6d": {"electrons_per_atom": 2.0, "centre_eV": -1.92, "lower_mark_eV": -7.3, "upper_mark_eV": -0.9}, "Th 5f": {"electrons_per_atom": 0.6, "centre_eV": -1.2, "lower_mark_eV": -5.8, "upper_mark_eV": -0.5}, "N 2p": {"electrons_per_atom": 4.1, "centre_eV": -1.38, "lower_mark_eV": -2.4, "upper_mark_eV": -0.5}}, "shares_within_0.3_eV_of_the_valence_band_top_percent": {"N 2p": 78, "La 5d": 5, "Th 5f": 3, "Sr 4d": 2, "Th 6d": 2, "La 4f": 1, "the rest": 10}, "shares_within_0.3_eV_of_the_conduction_band_bottom_percent": {"La 5d": 60, "Th 6d": 11, "N 2p": 10, "Sr 4d": 9, "Th 5f": 5, "La 4f": 3, "the rest": 2}, "shares_of_the_highest_filled_state_percent": {"N 2p": 86, "La 5d": 1, "the rest": 12}, "shares_of_the_lowest_empty_state_percent": {"La 5d": 69, "Th 6d": 10, "Sr 4d": 8, "N 2p": 6, "Th 5f": 4, "La 4f": 1, "the rest": 2}}, "ground_state": {"method": "r²SCAN", "program": "our DFT code", "energy_above_hull_meV_per_atom": 22, "magnetic_order": "none"}, "notes_on_the_results": {"notes": ["r²SCAN puts the empty f levels of La and Th too low, so their share of the lowest empty states can be too high.", "The remaining notes are on the crystal's structure and ground state.", "At its size, the gap in r²SCAN is typically 20 to 40% too narrow, by our tests, and can be under half the real one."]}, "run_times": {"this_property": ["Our DFT code, r²SCAN single point with density of states, 2 runs (8 atoms, 6×6×6 k-mesh, 12×12×12 k-mesh for the density of states): 16 to 26 s each on 16 vCPUs.", "Of these, the runs added for the analysis of the shells (methods run: r²SCAN) used 6.9 vCPU-minutes.", "Of these, the runs added for the analysis of the band edges (methods run: r²SCAN) used 4.3 vCPU-minutes.", "A calculation may also rest on runs that weren't added for it."]}}